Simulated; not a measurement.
{"formula": "WBe22", "space_group": "Fd-3m", "property": "surface energy and work function", "of": {"face": "(1 1 1)", "terminations": ["6 Be, with 3 Be at 0.56 Å beneath it as cut", "10 Be, with 6 Be at 1.18 Å beneath it as cut"]}, "method": {"name": "r²SCAN on a slab", "program": "dft", "known_error": "In our r²SCAN tests, work functions were 0.2 eV too low on average and up to 0.7 (37 faces of 16 crystals), and five elements' mean surface energies within 21% of measurement; compounds' are untested."}, "notes": ["The surface stress is rough: in our test on one face of a metal, it went from 0.8 to 1.9 N/m with the mesh and the thickness.", "The cut breaks 83.0 Be–Be (2.05 to 2.46 Å) and 1.7 W–Be (2.50 Å) bonds per nm², for the two new faces together.", "The slab's two sides differ, so its energy and stress are their means, and any pair of numbers is in the order of the terminations.", "The slab is bare and stoichiometric. A learned potential (PET-OMat) chose its cut and starting positions, from which r²SCAN relaxed it, with its middle held. A reconstruction may have been missed, and no other thickness was tried.", "The values leave out spin–orbit coupling."], "values": {"mean_surface_energy_J_per_m2": 2.06, "work_function_eV": [4.67, 4.95], "mean_tensile_surface_stress_averaged_over_directions_N_per_m": 1.8, "outer_atoms_move_out_from_slab_middle_A": [{"Be": -0.2}, {"Be": {"least": -0.27, "greatest": 0.07}}]}, "structure": {"origin_choice": 2, "cell": {"a": 11.554}, "sites": [["W", "8a", 0.125, 0.125, 0.125], ["Be", "16c", 0, 0, 0], ["Be", "16d", 0.5, 0.5, 0.5], ["Be", "48f", 0.4904, 0.125, 0.125], ["Be", "96g", 0.0598, 0.0598, 0.3238]], "relaxed_in": "r²SCAN", "starting_structure": "a calculated one from the Materials Project", "slab": {"atoms": 92, "thickness_A": 13.3, "surface_cell": {"a": 8.17, "b": 8.17, "gamma": 120.0}}}, "ground_state": {"method": "r²SCAN", "program": "dft", "energy_above_hull_meV_per_atom": 19, "magnetic_order": "none"}, "run_times": {"this_property": ["The learned potential PET-OMat, first guess at the structure, which DFT may not use (46 atoms): 9 s on 4 vCPUs (AMD EPYC).", "The learned potential PET-OMat, screening and relaxations of candidate slabs, 5 runs: from 14 s (at most 112 atoms) to 4.1 min (at most 200 atoms, 4 faces) on 16 vCPUs, summing to 10 min.", "r²SCAN relaxation in a fixed cell, 6 runs (cell with vacuum): from 45 s (92 atoms, 25 k-points, 5 steps) to 2.8 min (138 atoms, 20 k-points, 6 steps) on 16 vCPUs (Intel Xeon), summing to 8.4 min.", "r²SCAN single point, 9 runs: from 40 s to 2.2 min (both of those: 138 atoms, 35 k-points, cell with vacuum) on 16 vCPUs, summing to 11 min.", "Together these used 7.9 vCPU-hours.", "These runs were for 6 cuts of its faces together."]}}